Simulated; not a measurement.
{"formula": "CoHf3S6", "space_group": "R-3", "property": "Bader charges", "method": {"name": "r²SCAN, with Bader's analysis of the density", "program": "our DFT code", "known_error": "In our tests on over 100 crystals, our DFT code's and VASP's mean charges of an element differed by 0.01 e in the median, and by about 0.3 e at most, in perchlorates, where our DFT code's match a calculation with all the electrons."}, "notes": ["A Bader charge is not an oxidation state: in a salt it's usually smaller, and in an alloy it also counts how the atoms share the space.", "Our own script averages the atoms' charges, and gives any maximum of the density on a bond between two like atoms of a non-metal or metalloid to those atoms.", "Electrons between the atoms, as in an electride, count as an atom's unless the density has a maximum there.", "The values leave out spin–orbit coupling.", "The remaining notes are on the crystal's structure and ground state.", "Without a U, r²SCAN can turn an insulating sulfide or selenide with moments into a metal, as r²SCAN did GaV₄S₈ in our tests, though most such metals had no gap in HSE06 either.", "r²SCAN can give a metal moments that are too large, or that the real one lacks, and can choose the wrong order.", "r²SCAN puts the magnetic metals Cr, Fe and Co too low in energy beside many of their compounds, so this crystal's energy above the hull may be too high."], "caution": "The crystal's structure or ground state is in some doubt; see the notes after the results.", "values": {"mean_charges_e": {"Co": 0.74, "Hf": 2.11, "S": -1.18}, "mean_basin_volumes_Å3": {"Co": 11.2, "Hf": 12.3, "S": 24.3}}, "structure": {"cell": {"a": 6.207, "c": 17.445}, "sites": [["Co", "3a", 0, 0, 0], ["Hf", "3b", 0, 0, 0.5], ["Hf", "6c", 0, 0, 0.1701], ["S", "18f", 0.0035, 0.3295, 0.081]], "relaxed_in": "r²SCAN", "starting_structure": "a calculated one from the Materials Project"}, "ground_state": {"method": "r²SCAN", "program": "our DFT code", "energy_above_hull_meV_per_atom": 57, "magnetic_order": "ferromagnetic", "kind_of_order_is_decided_in_this_method": false}, "notes_on_the_results": {"notes": ["The remaining notes are on the crystal's structure and ground state.", "The magnetic order is undecided, since the lowest states are too close to rank with confidence."]}, "run_times": {"this_property": ["Our DFT code, r²SCAN single point with Bader charges (10 atoms, 8×8×8 k-mesh, spin-polarised): 23 s on 16 vCPUs (AMD EPYC)."]}}